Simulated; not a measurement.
{"series": "Guests put into the same voids of amorphous ZrB₂, in which only the guest changes", "guest": "In", "host": "amorphous ZrB₂", "what": "One extra In atom, put in turn into each cell's roomiest void and the roomiest that lies 4.5 Å or more from that, and the lowest way that was found out of the place in which it comes to rest. That can be the site of a host atom, which it has pushed away. These are single hops, often uphill or with neighbours moving too, and not a path across the film.", "method": "Plane-wave PAW DFT in our DFT code, in neutral cells at the host's own lattice, with a Gaussian smearing of 0.1 eV and no vibrational terms. r²SCAN relaxed the atoms to about 0.025 eV/Å, and ran climbing-image elastic bands to 0.06, at the one k-point (¼, ¼, ¼) and without the program's default test that a top has only one unstable direction. Its energies are single points with a search for lower electronic states, on a shifted 2×2×2 mesh, with a smooth cutoff centred on 510 eV, and are extrapolated to no smearing. PBEsol and RPBE have the same structures, scaled to the host's volume in that functional, with no relaxation or search of their own, so a very low barrier can come out negative. They start from r²SCAN's state, or for a foreign guest from V to Ni afresh, with a moment on it.", "search": "The learned potential PET-MAD-S 1.6 let the guest fall, up to six times, to any lower state that it found within 2 Å or behind a barrier under 0.3 eV. It then pulled it in up to 16 directions until it rested in a well 2 Å or more away, and relaxed up to six of those paths. r²SCAN ran up to four of the lowest. From r²SCAN's start, another learned potential then made bands to up to 32 points around the guest, and r²SCAN ran up to three of the lowest. Where r²SCAN met a lower start, both searches proposed again from there, for up to six rounds in all. r²SCAN's lowest band from the last start that moves the guest 1.8 Å or more is given, with any that ends in a well preferred.", "definitions": "The solution energy is the cell's with the guest, less the host's and that of an atom of the guest's element. Where the host relaxed to a lower state once the guest was taken out, that state is the reference (host_settled_by_eV). The barrier is the path's top over its start, and the top over the element is the sum of those two. Any settling of the glass along the path counts in its top and end. An element's reference is its crystal, relaxed in each functional: body-centred tetragonal In. A rate is (kT/h) exp(−barrier/kT), with that prefactor assumed, for a guest that is already at the start. It ignores the hop back, and so is no rate of diffusion. Neighbours lie within 0.45 Å of the sum of the two covalent radii. Charges and volumes are Bader's, and are null where the program warned of unstable basins at or beside the guest, and for Be, whose charges proved erratic. Moments are Hirshfeld's, and in a host that is otherwise no magnet a small one on the cell alone may be an artefact. atoms_near lists those within 3.6 Å of the guest, by their x, y and z from it in Å. band is at the one k-point, and gives each image's distance of the guest from its start in Å, and its energy in eV. Of the other bands, an unfinished one was usually stopped as too high, so its top is no saddle, and one to no well ends under 0.05 eV below its top. band's_warnings are the program's own codes. estimated_change_at_a_relaxed_volume_eV comes from the pressures and the bulk modulus, and isn't included in any value.", "lab_check": "This missed its check. It rests on three loose measurements of Cu's activation energy, with a mark of 25% on average. The last probably includes the energy of solution, and our mean top over the element is 58% under it. We found no value that we could use for amorphous Ta–N, Ta–Si–N, Ti–Si–N, W–N or a carbide. In 32 scored cases in metallic glasses the same barrier was on average 53% off, and too low in all. So these single hops' barriers and rates shouldn't be taken for those of long-range diffusion. No solution energy was checked.", "known_errors": "Sites differ, so in nitrides and carbides a case's mean solution energy has a standard error of about 0.24 eV (34% of its typical size), and its mean barrier one of 0.23 eV (18%). In other hosts those are 0.16 eV (26%) and 0.18 eV (16%). A missed path leaves a barrier too high, and a missed site leaves a solution energy too high and usually its barrier too low. A settling of the glass that no run exposed counts as binding, and leaves a solution energy too low. The later rounds of the search lowered the first round's top by over 0.1 eV in 161 of 791 voids. In 5% of hops the motion across the top is chiefly the host's, so the barrier of the guest's own step may differ. In 15 cases, a search twice as hard from another seed moved 90 solution energies by a mean of 0.24 eV (31% of their mean size): 22 down and 14 up by over 0.1 eV, and at worst by 2.0. It moved 88 barriers by a mean of 0.29 eV (22% of their mean size): 22 down and 24 up by over 0.1 eV, and at worst by 2.5. It moved those 15 cases' mean barriers by a mean of 0.16 eV (12% of their mean size). Going from the one k-point to the mesh moved 1309 barriers of voids and vacancies by a mean of 0.05 eV (5% of their mean size), and a 3×3×3 mesh then moved 16 voids' barriers by a mean of 0.02 eV (1% of their mean size). VASP's r²SCAN, on the same structures, differed from 23 barriers by a mean of 0.005 eV (0.5% of their mean size). The test of a top's order left 13 voids' barriers unchanged, 12 of them in metallic glasses. Three more, in trial cells of nitrides, gave no comparison, as the repeat found a lower start. No larger cell was tried.", "the_host": {"cells": "3 periodic cells with no surface, chosen from four or five for a low energy and no strong Bragg peak, though so small a cell can be partly ordered or demixed. Learned potentials quenched them from the melt (NEP89, under 1 GPa, at about 9 and 40 K/ps). The learned PET-MAD-S 1.6 annealed each briefly and kept whichever of 600 or more local disturbances, swaps of unlike atoms among them, lowered it, and r²SCAN relaxed it to about zero stress. Such a glass can still settle further, and a deposited film can be more porous, less pure or crystalline.", "atoms_in_a_cell": {"B": 80, "Zr": 40}, "in_r²SCAN_without_spin": {"density_g_cm3": 5.58, "one_cell's_rough_bulk_modulus_GPa": 190, "states_at_the_Fermi_level_per_eV_and_atom": 0.25, "mean_Bader_charges_e": {"B": -0.79, "Zr": 1.57}}}, "over_the_voids": {"solution_energy_eV": {"count": 6, "mean": {"r²SCAN": 1.91, "PBEsol": 1.78, "RPBE": 2.1}, "r²SCAN's_range": [0.69, 2.99], "r²SCAN's_standard_error": 0.39, "methods'_agreement_beyond_0.05_eV": {"on_each_member's_sign": {"agree": 6, "disagree": 0}, "on_each_pair's_order": {"agree": 14, "disagree": 1}}}, "barrier_eV": {"count": 6, "mean": {"r²SCAN": 2.91, "PBEsol": 3.1, "RPBE": 2.78}, "r²SCAN's_range": [4.96], "r²SCAN's_standard_error": 0.62, "methods'_agreement_beyond_0.05_eV": {"on_each_member's_sign": {"agree": 6, "disagree": 0}, "on_each_pair's_order": {"agree": 15, "disagree": 0}}}, "top_over_the_element_eV": {"count": 6, "mean": {"r²SCAN": 4.82, "PBEsol": 4.89, "RPBE": 4.88}, "r²SCAN's_range": [6.83], "r²SCAN's_standard_error": 0.6, "methods'_agreement_beyond_0.05_eV": {"on_each_member's_sign": {"agree": 6, "disagree": 0}, "on_each_pair's_order": {"agree": 13, "disagree": 1, "too_close_to_tell": 1}}}}, "voids": [{"cell": 1, "took_the_site_of_a_host_atom": "B", "solution_energy_eV": {"r²SCAN": 2.99, "PBEsol": 3.07, "RPBE": 3.2}, "barrier_eV": {"r²SCAN": 3.84, "PBEsol": 4.13, "RPBE": 3.64}, "top_over_the_element_eV": {"r²SCAN": 6.83, "PBEsol": 7.2, "RPBE": 6.84}, "end_over_start_eV": {"r²SCAN": 3.11, "PBEsol": 3.42, "RPBE": 3.01}, "log10_of_the_hop's_rate_per_s": {"100 °C": {"r²SCAN": -39.0, "PBEsol": -42.9, "RPBE": -36.3, "spread": 6.6}, "400 °C": {"r²SCAN": -15.6, "PBEsol": -17.8, "RPBE": -14.1, "spread": 3.7}}, "in_r²SCAN": {"start's_distance_from_the_void_Å": 2.1, "at_the_start": {"neighbours": {"B": {"count": 3, "shortest_Å": 2.22, "mean_Å": 2.38}, "Zr": {"count": 7, "shortest_Å": 2.76, "mean_Å": 2.93}}, "charge_e": -0.43, "volume_Å³": 20.0, "moment_μB": 0.0, "atoms_near": "B -0.45 -1.81 -1.21; B -0.13 -0.84 2.15; B 2.58 -0.10 0.39; Zr -1.42 2.30 0.53; Zr 1.49 -2.35 0.77; Zr 1.60 2.18 -1.07; Zr -2.36 -0.27 -1.68; Zr 1.40 -1.16 -2.34; Zr 1.01 1.68 2.26; Zr -2.62 -0.35 1.58; B 3.08 -1.34 -0.75; B -0.54 0.41 3.43; B 2.85 -0.53 2.09; B 0.25 -3.35 -1.29"}, "host_atoms_displaced_over_1_Å_at_the_start": {"B": 5}, "rise_in_the_cell's_pressure_on_insertion_GPa": 3.89, "estimated_change_at_a_relaxed_volume_eV": {"solution_energy": -0.35, "barrier": -0.36}, "at_the_top": {"neighbours": {"B": {"count": 4, "shortest_Å": 2.18, "mean_Å": 2.38}, "Zr": {"count": 7, "shortest_Å": 2.58, "mean_Å": 3.21}}, "charge_e": 0.22, "volume_Å³": 18.1, "moment_μB": 0.0, "atoms_near": "B -0.57 1.95 -0.79; B -1.87 0.97 -1.05; B 1.53 -0.77 1.64; Zr 0.26 -2.57 0.17; B -1.59 -1.64 1.27; B 0.30 0.32 -2.72; B 2.19 0.97 1.51; Zr 2.00 1.76 -1.17; Zr 0.20 2.72 1.45; Zr -2.80 0.52 1.23; B 1.23 0.52 2.88; Zr 3.44 -0.93 0.17; B 1.82 0.13 -3.09"}, "moving_most_across_the_top": "the guest", "at_the_end": {"neighbours": {"B": {"count": 3, "shortest_Å": 2.21, "mean_Å": 2.27}, "Zr": {"count": 8, "shortest_Å": 2.59, "mean_Å": 3.12}}, "charge_e": null, "moment_μB": 0.0}, "jump_Å": 3.69, "neighbours_left_behind": 8, "other_atoms_that_moved_over_1_Å": ["Zr 2.4", "Zr 2.0", "B 1.6", "B 1.1", "B 1.0"], "band": [[0.0, 0.0], [0.1, 0.19], [0.2, 0.02], [0.4, 0.17], [1.2, 1.02], [1.8, 2.1], [2.2, 3.56], [2.9, 4.07], [3.4, 3.93], [3.6, 3.54], [3.7, 3.37]], "other_bands'_tops_eV": ["5.46 (unfinished)", "7.03 (unfinished)", "8.10 (unfinished)"], "moved_with_spin": false, "rise_in_the_cell's_pressure_from_start_to_top_GPa": 1.69}}, {"cell": 1, "took_the_site_of_a_host_atom": "B", "solution_energy_eV": {"r²SCAN": 0.69, "PBEsol": 0.57}, "barrier_eV": {"r²SCAN": 4.96, "PBEsol": 5.35, "RPBE": 4.86}, "top_over_the_element_eV": {"r²SCAN": 5.65, "PBEsol": 5.92, "RPBE": 5.75}, "end_over_start_eV": {"r²SCAN": 4.44, "PBEsol": 4.78, "RPBE": 4.41}, "log10_of_the_hop's_rate_per_s": {"100 °C": {"r²SCAN": -54.1, "PBEsol": -59.3, "RPBE": -52.8, "spread": 6.5}, "400 °C": {"r²SCAN": -24.0, "PBEsol": -26.9, "RPBE": -23.3, "spread": 3.6}}, "in_r²SCAN": {"start's_distance_from_the_void_Å": 1.2, "at_the_start": {"neighbours": {"B": {"count": 4, "shortest_Å": 2.24, "mean_Å": 2.45}, "Zr": {"count": 7, "shortest_Å": 2.92, "mean_Å": 3.11}}, "charge_e": 0.09, "volume_Å³": 19.5, "moment_μB": 0.0, "atoms_near": "B -1.50 0.50 -1.59; B 1.92 1.09 0.59; B -1.37 0.88 1.99; B 2.28 -0.34 1.37; B -0.67 -2.62 0.60; Zr -2.59 -1.05 0.82; Zr 0.14 -1.28 2.64; Zr 1.36 1.94 -1.83; Zr -1.11 -1.88 -2.12; Zr 1.90 -2.51 0.18; B 1.85 1.16 2.35; Zr 0.29 2.99 1.11; B -0.80 0.71 -3.16; B -3.06 -0.28 -1.59; Zr -3.13 1.61 -0.03"}, "host_atoms_displaced_over_1_Å_at_the_start": {"B": 3}, "rise_in_the_cell's_pressure_on_insertion_GPa": 3.03, "estimated_change_at_a_relaxed_volume_eV": {"solution_energy": -0.21, "barrier": -0.44}, "at_the_top": {"neighbours": {"B": {"count": 4, "shortest_Å": 2.09, "mean_Å": 2.29}, "Zr": {"count": 6, "shortest_Å": 2.68, "mean_Å": 3.13}}, "charge_e": 0.11, "volume_Å³": 18.5, "moment_μB": 0.0}, "moving_most_across_the_top": "the guest", "at_the_end": {"neighbours": {"B": {"count": 5, "shortest_Å": 2.21, "mean_Å": 2.37}, "Zr": {"count": 6, "shortest_Å": 2.72, "mean_Å": 2.99}}, "charge_e": 0.01, "volume_Å³": 17.7, "moment_μB": 0.0}, "jump_Å": 2.81, "neighbours_left_behind": 6, "other_atoms_that_moved_over_1_Å": ["B 2.0"], "band": [[0.0, 0.0], [0.2, 0.26], [0.3, 0.54], [0.4, 0.98], [0.6, 2.23], [1.1, 3.86], [1.9, 4.94], [2.6, 4.6], [2.8, 4.48]], "other_bands'_tops_eV": ["5.17"], "moved_with_spin": false, "rise_in_the_cell's_pressure_from_start_to_top_GPa": 2.34}}, {"cell": 2, "solution_energy_eV": {"PBEsol": 0.73, "RPBE": 1.07}, "barrier_eV": {"r²SCAN": 2.85, "PBEsol": 3.21, "RPBE": 2.81}, "top_over_the_element_eV": {"r²SCAN": 3.74, "PBEsol": 3.93, "RPBE": 3.88}, "end_over_start_eV": {"r²SCAN": 2.53, "PBEsol": 2.88, "RPBE": 2.54}, "log10_of_the_hop's_rate_per_s": {"100 °C": {"r²SCAN": -25.7, "PBEsol": -30.4, "RPBE": -25.0, "spread": 5.4}, "400 °C": {"r²SCAN": -8.2, "PBEsol": -10.9, "RPBE": -7.9, "spread": 3.0}}, "in_r²SCAN": {"start's_distance_from_the_void_Å": 0.4, "at_the_start": {"neighbours": {"B": {"count": 3, "shortest_Å": 2.44, "mean_Å": 2.49}, "Zr": {"count": 6, "shortest_Å": 2.79, "mean_Å": 2.9}}, "charge_e": -0.26, "volume_Å³": 19.7, "moment_μB": 0.0, "atoms_near": "B 2.18 -0.06 1.09; B -1.14 1.99 1.02; B 1.34 1.16 1.80; B -1.91 -1.95 -0.18; Zr 1.71 1.33 -1.75; B -0.19 1.44 2.38; Zr -2.19 -0.11 1.76; Zr -0.64 -1.43 -2.44; Zr 0.58 -1.10 2.63; B 1.79 -1.38 -1.87; Zr -1.75 1.68 -1.72; Zr 0.68 -2.92 -0.02; B -3.07 -0.75 -0.55; B 2.67 -1.70 1.45; B 1.34 -0.41 -3.30"}, "host_atoms_displaced_over_1_Å_at_the_start": {"B": 1}, "rise_in_the_cell's_pressure_on_insertion_GPa": 2.5, "estimated_change_at_a_relaxed_volume_eV": {"solution_energy": -0.14, "barrier": -0.24}, "at_the_top": {"neighbours": {"B": {"count": 3, "shortest_Å": 2.33, "mean_Å": 2.54}, "Zr": {"count": 6, "shortest_Å": 2.76, "mean_Å": 2.96}}, "charge_e": -0.19, "volume_Å³": 20.2, "moment_μB": 0.0, "atoms_near": "B -1.59 -1.69 0.18; B 1.95 -1.09 -1.40; B 1.37 1.37 1.84; B 2.34 0.11 1.40; Zr 1.93 1.55 -1.23; B -0.92 2.25 1.42; Zr 0.98 -2.59 0.68; Zr -1.56 2.02 -1.31; B -2.83 -0.50 -0.11; Zr -1.93 0.15 2.19; Zr 0.02 -2.40 -2.01; B 1.46 -0.26 -2.85; B 0.03 1.70 2.76; Zr 0.83 -0.76 3.04; B -1.42 -3.28 -0.31"}, "moving_most_across_the_top": "Zr, 3.1 Å from the guest", "at_the_end": {"neighbours": {"B": {"count": 3, "shortest_Å": 2.37, "mean_Å": 2.51}, "Zr": {"count": 8, "shortest_Å": 2.76, "mean_Å": 3.1}}, "charge_e": -0.2, "volume_Å³": 20.6, "moment_μB": 0.0}, "jump_Å": 2.53, "neighbours_left_behind": 5, "other_atoms_that_moved_over_1_Å": ["Zr 1.9", "B 1.7", "B 1.0"], "band": [[0.0, 0.0], [0.2, 0.55], [0.3, 2.35], [0.5, 2.89], [0.8, 2.83], [1.8, 2.75], [2.5, 2.44]], "other_bands'_tops_eV": ["2.89", "3.02", "3.02 (unfinished)", "5.66 (unfinished)"], "proposed_paths_that_gave_no_band": 1, "moved_with_spin": false, "rise_in_the_cell's_pressure_from_start_to_top_GPa": 1.6}}, {"cell": 2, "solution_energy_eV": {"r²SCAN": 2.46, "PBEsol": 2.4, "RPBE": 2.65}, "barrier_eV": {"r²SCAN": 3.39, "PBEsol": 3.42, "RPBE": 3.21}, "top_over_the_element_eV": {"r²SCAN": 5.85, "PBEsol": 5.81, "RPBE": 5.86}, "end_over_start_eV": {"r²SCAN": 2.95, "PBEsol": 2.88, "RPBE": 2.78}, "log10_of_the_hop's_rate_per_s": {"100 °C": {"r²SCAN": -32.9, "PBEsol": -33.2, "RPBE": -30.5, "spread": 2.7}, "400 °C": {"r²SCAN": -12.2, "PBEsol": -12.4, "RPBE": -10.9, "spread": 1.5}}, "in_r²SCAN": {"start's_distance_from_the_void_Å": 1.0, "at_the_start": {"neighbours": {"B": {"count": 3, "shortest_Å": 2.18, "mean_Å": 2.35}, "Zr": {"count": 7, "shortest_Å": 2.58, "mean_Å": 3.01}}, "charge_e": -0.17, "volume_Å³": 18.1, "moment_μB": 0.0, "atoms_near": "B -0.94 -1.80 -0.79; B 0.50 -1.09 -2.09; B 2.04 -0.47 -1.31; Zr 0.14 2.44 0.82; B -1.24 2.18 -1.33; Zr 1.29 -2.40 0.81; Zr -1.83 -1.40 1.77; B 0.29 0.66 2.81; Zr 1.08 1.51 -2.34; Zr -2.80 1.02 0.27; B -1.40 1.04 2.45; B -1.24 -1.62 -2.42; Zr 2.82 0.45 1.38; B 1.85 -2.09 -1.63; B 0.79 -1.01 3.05; B -1.06 -3.34 -0.16; B 3.26 0.71 -1.20; B -0.02 3.36 -1.28"}, "host_atoms_displaced_over_1_Å_at_the_start": {"B": 1}, "rise_in_the_cell's_pressure_on_insertion_GPa": 3.01, "estimated_change_at_a_relaxed_volume_eV": {"solution_energy": -0.21, "barrier": -0.13}, "at_the_top": {"neighbours": {"B": {"count": 5, "shortest_Å": 2.22, "mean_Å": 2.46}, "Zr": {"count": 5, "shortest_Å": 2.63, "mean_Å": 2.85}}, "charge_e": -0.11, "volume_Å³": 18.9, "moment_μB": 0.0, "atoms_near": "B -0.04 0.93 -2.02; B 0.81 -1.76 1.40; B 0.25 -2.38 -0.08; B -1.13 -2.15 -0.92; Zr -0.64 1.10 2.30; B 0.33 2.46 -1.05; Zr -2.45 0.08 -1.24; B 1.63 1.38 -1.81; Zr 2.56 0.01 1.17; Zr 1.12 -1.44 -2.34; Zr -1.69 -2.21 1.40; B 2.87 0.19 -1.30; B -1.52 -1.80 -2.53"}, "moving_most_across_the_top": "B, 2.4 Å from the guest", "at_the_end": {"neighbours": {"B": {"count": 3, "shortest_Å": 2.32, "mean_Å": 2.4}, "Zr": {"count": 6, "shortest_Å": 2.74, "mean_Å": 2.91}}, "charge_e": -0.37, "volume_Å³": 20.1, "moment_μB": 0.0}, "jump_Å": 2.96, "neighbours_left_behind": 8, "other_atoms_that_moved_over_1_Å": ["B 3.1", "B 2.0"], "band": [[0.0, 0.0], [0.2, 0.79], [0.4, 1.85], [0.5, 1.91], [1.1, 2.37], [1.6, 2.34], [2.1, 3.22], [2.5, 3.52], [2.8, 3.31], [3.1, 3.18], [3.0, 2.97]], "other_bands'_tops_eV": ["3.77 (unfinished)", "4.13 (unfinished)", "4.13 (unfinished)", "4.48 (unfinished)"], "proposed_paths_that_gave_no_band": 1, "moved_with_spin": false, "rise_in_the_cell's_pressure_from_start_to_top_GPa": 0.86}}, {"cell": 3, "doubts": ["Some of these results are doubtful; see the notes after them."], "barrier_eV": {"PBEsol": 0.91, "RPBE": 0.69}, "end_over_start_eV": {"PBEsol": 1.17, "RPBE": 0.79}, "log10_of_the_hop's_rate_per_s": {"100 °C": {"r²SCAN": 1.9, "PBEsol": 0.6, "RPBE": 3.6, "spread": 3.0}, "400 °C": {"r²SCAN": 7.1, "PBEsol": 6.3, "RPBE": 8.0, "spread": 1.7}}, "in_r²SCAN": {"start's_distance_from_the_void_Å": 0.3, "at_the_start": {"neighbours": {"B": {"count": 5, "shortest_Å": 2.28, "mean_Å": 2.39}, "Zr": {"count": 5, "shortest_Å": 2.66, "mean_Å": 2.8}}, "charge_e": 0.03, "volume_Å³": 16.4, "moment_μB": 0.0, "atoms_near": "B 1.97 1.09 -0.31; B -0.44 1.14 1.95; B 0.91 2.04 0.98; B -0.01 -2.17 1.13; B -1.35 -0.26 -2.05; Zr 1.78 -1.58 -1.18; Zr -2.64 0.52 -0.01; Zr -1.62 -2.25 -0.69; Zr 1.77 -0.21 2.28; Zr -0.31 2.31 -1.73; B -1.60 -1.63 1.80; B -0.79 2.58 1.13; B -0.50 -1.61 -2.69; B 3.31 -0.08 0.17; B -0.18 -2.08 2.82"}, "host_atoms_displaced_over_1_Å_at_the_start": {"B": 1}, "rise_in_the_cell's_pressure_on_insertion_GPa": 2.44, "estimated_change_at_a_relaxed_volume_eV": {"solution_energy": -0.13, "barrier": -0.09}, "at_the_top": {"neighbours": {"B": {"count": 3, "shortest_Å": 2.13, "mean_Å": 2.36}, "Zr": {"count": 5, "shortest_Å": 2.71, "mean_Å": 3.04}}, "charge_e": 0.26, "volume_Å³": 18.2, "moment_μB": 0.0, "atoms_near": "B -0.15 1.32 1.67; B 0.37 0.59 -2.16; B 2.37 -1.21 0.25; Zr 0.61 -2.50 -0.86; B -1.47 0.34 2.36; B 1.94 1.21 -1.67; B 2.53 -0.41 -1.26; Zr -1.72 1.60 -1.63; Zr 0.70 -1.06 2.58; B -1.84 1.77 1.58; B -2.42 -1.16 -1.76; B 0.70 2.23 -2.22; Zr 2.21 1.96 1.52; Zr -3.40 -0.33 0.36; B -1.06 -2.98 1.40"}, "moving_most_across_the_top": "the guest", "at_the_end": {"neighbours": {"B": {"count": 4, "shortest_Å": 2.28, "mean_Å": 2.35}, "Zr": {"count": 5, "shortest_Å": 2.75, "mean_Å": 3.03}}, "charge_e": 0.2, "volume_Å³": 18.6, "moment_μB": 0.0}, "jump_Å": 2.34, "neighbours_left_behind": 5, "other_atoms_that_moved_over_1_Å": ["B 2.3", "B 1.3", "B 1.1"], "band": [[0.0, 0.0], [0.1, 0.29], [0.2, 0.68], [0.5, 0.61], [0.6, 0.37], [0.9, 0.63], [1.4], [1.9, 0.82], [2.1, 0.79], [2.2, 0.89], [2.3, 0.74]], "other_bands'_tops_eV": ["0.97", "1.01", "1.21 (unfinished)", "2.34 (unfinished)"], "moved_with_spin": false, "rise_in_the_cell's_pressure_from_start_to_top_GPa": 0.75}, "notes_on_the_results": {"doubts": ["The end lies under 0.05 eV below the top, on the band or in the single points, so the guest may fall straight back."]}}, {"cell": 3, "solution_energy_eV": {"r²SCAN": 1.86, "PBEsol": 1.65, "RPBE": 2.0}, "barrier_eV": {"r²SCAN": 1.58, "PBEsol": 1.59, "RPBE": 1.48}, "top_over_the_element_eV": {"r²SCAN": 3.44, "PBEsol": 3.24, "RPBE": 3.49}, "end_over_start_eV": {"r²SCAN": 0.8, "PBEsol": 0.46, "RPBE": 0.66}, "log10_of_the_hop's_rate_per_s": {"100 °C": {"r²SCAN": -8.5, "PBEsol": -8.6, "RPBE": -7.1, "spread": 1.5}, "400 °C": {"r²SCAN": 1.3, "PBEsol": 1.2, "RPBE": 2.1, "spread": 0.9}}, "in_r²SCAN": {"start's_distance_from_the_void_Å": 0.5, "at_the_start": {"neighbours": {"B": {"count": 5, "shortest_Å": 2.36, "mean_Å": 2.47}, "Zr": {"count": 6, "shortest_Å": 2.82, "mean_Å": 2.97}}, "charge_e": -0.05, "volume_Å³": 18.8, "moment_μB": 0.0, "atoms_near": "B 2.17 0.91 0.14; B -1.93 -1.16 -0.92; B 1.27 1.58 1.38; B -1.34 0.28 -2.10; B -1.26 1.88 -1.33; Zr -2.64 0.88 0.49; Zr 1.79 -1.60 1.54; Zr 1.10 -1.07 -2.45; Zr -1.48 -2.27 1.29; Zr -0.36 0.34 3.04; B -0.02 2.45 1.89; B 2.43 1.33 -1.52; Zr 0.53 3.12 -0.34; B -1.59 -2.79 -1.23; B 0.03 -3.38 -0.68; B -3.11 -0.19 -1.52"}, "host_atoms_displaced_over_1_Å_at_the_start": {"B": 1}, "rise_in_the_cell's_pressure_on_insertion_GPa": 2.72, "estimated_change_at_a_relaxed_volume_eV": {"solution_energy": -0.16, "barrier": -0.1}, "at_the_top": {"neighbours": {"B": {"count": 4, "shortest_Å": 2.23, "mean_Å": 2.44}, "Zr": {"count": 6, "shortest_Å": 2.8, "mean_Å": 3.04}}, "charge_e": -0.12, "volume_Å³": 21.0, "moment_μB": 0.0, "atoms_near": "B -0.61 0.83 1.98; B 1.27 1.12 -1.65; B 1.78 0.02 1.81; B 0.39 -0.02 -2.59; Zr -1.23 -1.75 -1.81; Zr 0.07 -1.89 2.21; Zr 2.81 -0.84 -0.17; Zr -1.23 2.73 0.29; Zr 2.06 2.32 0.82; B 2.07 -0.12 -2.59; B -2.86 1.51 -0.82; Zr -1.30 1.74 -2.54; B 0.79 2.76 -1.75; B -3.04 -0.14 -1.44; B -1.72 1.92 2.48"}, "moving_most_across_the_top": "B, 2.2 Å from the guest", "at_the_end": {"neighbours": {"B": {"count": 4, "shortest_Å": 2.27, "mean_Å": 2.49}, "Zr": {"count": 6, "shortest_Å": 2.84, "mean_Å": 3.04}}, "charge_e": -0.17, "volume_Å³": 21.7, "moment_μB": 0.0}, "jump_Å": 2.05, "neighbours_left_behind": 6, "other_atoms_that_moved_over_1_Å": ["B 1.9", "B 1.6", "B 1.2"], "band": [[0.0, 0.0], [0.3, 0.77], [0.5, 0.65], [1.3, 1.2], [1.8, 1.51], [2.0, 0.6], [1.9, 0.89], [0.6, 0.52], [0.3, -0.05], [1.4, 1.26], [2.0, 0.6]], "band's_warnings": ["neb_end_point"], "other_bands'_tops_eV": ["2.05", "2.52 (unfinished)", "3.68 (unfinished)", "4.04 (unfinished)"], "moved_with_spin": false, "rise_in_the_cell's_pressure_from_start_to_top_GPa": 0.77}}], "run_times": ["a search for paths on the learned potential PET-MAD-S 1.6 (121 atoms): 4,354 s on 16 vCPUs (Intel Xeon).", "r²SCAN relaxations and elastic bands in our DFT code, for a guest in a void, 12 runs (121 atoms): 25 to 61 s each on one H100.", "searches for saddles and their ends with a learned potential, and not DFT, 6 runs (121 atoms): 8 to 81 s each on one shared H100.", "a search for paths on the learned potential PET-MAD-S 1.6 (121 atoms): 2,451 s on 4 vCPUs (AMD EPYC).", "searches for lower electronic states, and single points in r²SCAN, PBEsol and RPBE, in our DFT code, 8 runs (120 to 121 atoms): 23 to 74 s each on one H100.", "r²SCAN relaxation of an element's crystal in our DFT code (1 atoms): 19 s on 8 vCPUs (AMD EPYC).", "PBEsol relaxation of an element's crystal in our DFT code (1 atoms): 16 s on 8 vCPUs (AMD EPYC).", "RPBE relaxation of an element's crystal in our DFT code (1 atoms): 20 s on 8 vCPUs (AMD EPYC).", "searches for lower electronic states, and single points in r²SCAN, PBEsol and RPBE, in our DFT code (120 atoms): 20 s on one H200."]}